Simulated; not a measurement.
{"formula": "CaMg4Ag2", "space_group": "Cmmm", "property": "electric field gradients and quadrupole couplings", "method": {"name": "r²SCAN", "program": "dft", "known_error": "In our tests on 74 crystals, 83 quadrupole couplings of various elements lay typically 10% from the measured ones, and within 25% four times in five, though small ones can be far off."}, "notes": ["The gradients are for atoms at rest. Vzz is the tensor's principal value of largest size. A coupling is the size of eQVzz/h, for the isotope's tabulated quadrupole moment Q (Stone, IAEA, INDC(NDS)-0833, 2021). A site's number counts its element's sites in the structure's order."], "caution": "Some of these results are doubtful; see the notes after them.", "values": {"sites": {"Ca": {"Vzz_1e21_V_per_m2": 0.98, "asymmetry": 0.23, "isotope": "43Ca", "quadrupole_coupling_size_MHz": 0.968, "highest_NQR_line_MHz": 0.206}, "Mg1": {"Vzz_1e21_V_per_m2": 0.63, "asymmetry": 0.62, "Vzz_axis": "along a", "isotope": "25Mg", "quadrupole_coupling_size_MHz": 3.02, "highest_NQR_line_MHz": 0.849}, "Mg2": {"Vzz_1e21_V_per_m2": -0.57, "asymmetry": 0.86, "Vzz_axis": "along a", "isotope": "25Mg", "quadrupole_coupling_size_MHz": 2.73, "highest_NQR_line_MHz": 0.739}, "Ag": {"Vzz_1e21_V_per_m2": -5.25, "asymmetry": 0.03}}}, "structure": {"cell": {"a": 4.351, "b": 16.89, "c": 4.407}, "sites": [["Ca", "2a", 0, 0, 0], ["Mg", "4i", 0, 0.3205, 0], ["Mg", "4j", 0, 0.1808, 0.5], ["Ag", "4j", 0, 0.4202, 0.5]], "relaxed_in": "r²SCAN", "starting_structure": "a calculated one from the Alexandria database"}, "ground_state": {"method": "r²SCAN", "program": "dft", "energy_above_hull_meV_per_atom": 53, "magnetic_order": "none"}, "notes_on_the_results": {"notes": ["At Ca and Ag, a coarser mesh of k-points may change the gradient by up to a quarter, or by 0.04 × 10²¹ V/m² where it is small.", "Where the asymmetry is near 1, Vzz's sign and axis say little.", "The remaining notes are on the crystal's structure and ground state.", "Another structure of this formula, one from Alexandria in space group P4_2/mnm, lies 42 meV per atom below the crystal."]}, "run_times": {"this_property": ["r²SCAN single point with electric field gradients, 2 runs (7 atoms): 5 s (1,188 k-points) and 24 s (2,560 k-points) on 16 vCPUs."]}}